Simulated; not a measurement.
{"formula": "Tl2Pb3ZrSe6", "space_group": "C2/m", "property": "electric field gradients and quadrupole couplings", "method": {"name": "r²SCAN+rVV10", "program": "dft", "known_error": "In our tests on 74 crystals, 83 quadrupole couplings of various elements lay typically 10% from the measured ones, and within 25% four times in five, though small ones can be far off."}, "notes": ["The gradients are for atoms at rest. Vzz is the tensor's principal value of largest size. A coupling is the size of eQVzz/h, for the isotope's tabulated quadrupole moment Q (Stone, IAEA, INDC(NDS)-0833, 2021). A site's number counts its element's sites in the structure's order.", "Spin–orbit coupling is left out, which can move the gradients at and beside Tl and Pb. In our tests it moved some heavy elements' by next to nothing, and Bi's in Bi₂Se₃ by over half.", "We haven't compared a gradient at Tl, Pb1 and Pb2 with measurement, so the known error doesn't cover it.", "The remaining notes are on the crystal's structure and ground state.", "The ground state's two gaps alone don't show whether spin–orbit coupling has inverted the bands.", "Without spin–orbit coupling, the gap in r²SCAN+rVV10 of a compound of Pb, Bi or Po can be far wider than the real one, as it is in PbTe and Bi₂Te₃.", "With spin–orbit coupling a gap in r²SCAN+rVV10 is usually too narrow, unless the bands are inverted, so it needn't be nearer the real one than the gap without."], "caution": "Some of these results are doubtful; see the notes after them.", "values": {"sites": {"Tl": {"Vzz_1e21_V_per_m2": 3.53, "asymmetry": 0.32}, "Pb1": {"Vzz_1e21_V_per_m2": 36.6, "asymmetry": 0.01}, "Pb2": {"Vzz_1e21_V_per_m2": 10.3, "asymmetry": 0.91}, "Zr": {"Vzz_1e21_V_per_m2": 3.72, "asymmetry": 0.1, "Vzz_axis": "towards a neighbouring Se", "isotope": "91Zr", "quadrupole_coupling_size_MHz": 15.8, "highest_NQR_line_MHz": 4.73}, "Se1": {"Vzz_1e21_V_per_m2": 3.7, "asymmetry": 0.91}, "Se2": {"Vzz_1e21_V_per_m2": -5.9, "asymmetry": 0.42}}}, "structure": {"cell": {"a": 7.668, "b": 13.249, "c": 7.2, "beta": 110.54}, "sites": [["Tl", "4g", 0, 0.1706, 0], ["Pb", "2c", 0, 0, 0.5], ["Pb", "4h", 0, 0.3397, 0.5], ["Zr", "2b", 0, 0.5, 0], ["Se", "4i", 0.2858, 0, 0.2416], ["Se", "8j", 0.2245, 0.3557, 0.2346]], "relaxed_in": "r²SCAN+rVV10", "starting_structure": "a calculated one from the Alexandria database"}, "ground_state": {"method": "r²SCAN+rVV10", "program": "dft", "energy_above_hull_meV_per_atom": 42, "magnetic_order": "none"}, "notes_on_the_results": {"notes": ["Where the asymmetry is near 1, Vzz's sign and axis say little."]}, "run_times": {"this_property": ["r²SCAN+rVV10 single point with electric field gradients (12 atoms, 5×5×5 k-mesh): 23 s on 16 vCPUs (Intel Xeon)."]}}